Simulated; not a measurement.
{"formula": "Re3Tc", "space_group": "P6_3/mmc", "property": "optical response and colour of a metal", "method": {"name": "r²SCAN", "program": "dft", "known_error": "In our tests on 21 metals, its reflectance near 633 nm missed the measured one by 4 percentage points in the median, but by 19 to 28 in copper, TiN and AuAl₂, and in an earlier test by 38 in VN."}, "notes": ["The spectrum is that of independent particles, without local fields or spin–orbit coupling. The free electrons' damping isn't calculated, but taken as 0.1 eV. The transitions between bands are smeared by 0.1 eV, and their lifetimes, which would smooth peaks and dips, are left out.", "A reflectance is a flat surface's at normal incidence, and the colour is that of its mirror reflection in daylight. They and ε are means over polarisations. The film is free-standing and has that mean ε, and the sunlight is AM1.5G. The sphere is far smaller than the wavelength, and a value for a range is a mean over photon energy.", "The lowest plasmon is taken as the first energy at which ε₁ rises through zero with an ε₂ under 2, or under 5 if that zero is sharp."], "structure": {"cell": {"a": 5.505, "c": 4.445}, "sites": [["Re", "6h", 0.8337, 0.6674, 0.25], ["Tc", "2c", "1/3", "2/3", 0.25]], "relaxed_in": "r²SCAN", "starting_structure": "a calculated one from the Materials Project"}, "values": {"unscreened_plasma_energy_of_free_electrons_eV": 7.4, "least_unscreened_plasma_energy_over_polarisations_eV": 6.88, "polarisation_of_plasmon_and_onset": "along c", "lowest_plasmon_eV": null, "interband_onset_eV": null, "reflectance_percent": {"450 nm": 57, "550 nm": 57, "633 nm": 57, "650 nm": 57}, "permittivity_at_633_nm": {"ε1": 2.2, "ε2": 26}, "interband_ε2": {"0.5 eV": 100, "0.75 eV": 51, "1 eV": 33, "1.25 eV": 26, "1.5 eV": 24, "2 eV": 25, "3 eV": 29, "5 eV": 18}, "colour_CIELAB": {"L*": 80, "a*": -1, "b*": 0, "C*": 1}, "sunlight_absorbed_by_an_opaque_piece_percent": 33, "daylight_through_a_10_nm_film_percent": 16, "width_of_hyperbolic_range_eV": 0.0, "absorption_of_a_small_sphere_in_water_um2_per_um3": {"400 to 700 nm": 8.9, "700 to 1350 nm": 4.1}, "mean_interband_ε2_from_800_to_2500_nm": 41}, "ground_state": {"method": "r²SCAN", "program": "dft", "energy_above_hull_meV_per_atom": 5, "magnetic_order": "none"}, "notes_on_the_results": {"notes": ["The free electrons' plasma energy is 7.40 eV (6.9 across c and 8.3 along c). The plasmon is given for light polarised along c, where the crystal conducts best. That polarisation's ε₁ first rises through zero at 2.72 eV, but with an ε₂ of 21 that is too damped to count as a plasmon. That polarisation has no plasmon up to 24 eV.", "Up to 8 eV, the mean ε₂ of the transitions between bands has a local peak of 29 at 4.4 eV. For light polarised along c, the ε₂ of the transitions between bands is already over 1 at 0.3 eV, the lowest energy that is looked at, so no onset is given.", "At 633 nm, by axis, ε is 6.3 + 25i across c and −5.9 + 27i along c. Depending on the polarisation, it reflects 54% across c and 62% along c, a contrast of 8 points.", "The absorption of a small sphere of it in water has no strong, clear peak between 0.5 and 5 eV, but rises to 26 μm² per μm³ by 5 eV. The sphere's plasmon needs ε₁ near −3.5 and a small ε₂.", "From 1.65 eV to 2.71 eV, ε₁ is negative for one polarisation and positive for another, and that is the widest of several such stretches. But to count as hyperbolic it has to be larger in size than ε₂ in both, and no such range is 0.05 eV wide. Within that stretch it comes nearest at 1.94 eV, where ε is 6.0 + 25i across c and −6.2 + 27i along c."]}, "run_times": {"this_property": ["r²SCAN single point with independent-particle optics (8 atoms, 640 k-points, 141 bands, k·p interpolation between the k-points): 2.0 min on 4 vCPUs (Intel Xeon)."]}}